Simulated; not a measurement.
{"formula": "Sb2F7", "space_group": "P2_1/m", "property": "point defect", "of": {"defect": "F vacancy", "site": ["F", "2e", 0.8511, 0.25, 0.7868]}, "method": {"name": "r²SCAN+rVV10 supercell at one k-point, searched from several starting structures in PBEsol, corrected for its size, and set against HSE06's band edges", "program": "VASP 6.6.1, with our DFT code for the band edges and the permittivity, and pydefect 0.10.1 for the correction", "known_error": "Seven anion vacancies' levels were 0.6 eV from measured ones on average; formation energies were 0.5 eV off for Schottky and Frenkel pairs, nearly all in halides, and a like calculation of neutral oxygen vacancies was 0.8 eV off."}, "notes": ["The remaining notes are on the crystal's structure and ground state.", "The gap of a halide in r²SCAN+rVV10 is typically 25 to 35% too narrow, by our tests."], "caution": "Some of these results are doubtful; see the notes after them.", "structure": {"cell": {"a": 4.664, "b": 10.726, "c": 10.687, "beta": 95.44}, "sites": [["Sb", "2e", 0.0788, 0.25, 0.4776], ["Sb", "2e", 0.6478, 0.25, 0.0795], ["Sb", "4f", 0.3055, 0.5608, 0.2274], ["F", "2e", 0.3424, 0.25, 0.624], ["F", "2e", 0.3667, 0.25, 0.935], ["F", "2e", 0.8087, 0.25, 0.3344], ["F", "2e", 0.8511, 0.25, 0.7868], ["F", "4f", 0.0905, 0.0091, 0.7829], ["F", "4f", 0.1367, 0.6246, 0.4476], ["F", "4f", 0.2434, 0.5803, 0.0414], ["F", "4f", 0.2955, 0.1241, 0.4062], ["F", "4f", 0.367, 0.129, 0.1512]], "relaxed_in": "r²SCAN+rVV10", "starting_structure": "a calculated one from the Materials Project"}, "values": {"host_band_gap_eV": 5.35, "stable_charges": [1], "further_charges_may_be_stable": true, "transition_levels": [], "formation_energy_with_fermi_level_at_valence_band_top_eV": {"+1": -1.73}, "formation_energy_with_fermi_level_in_mid_gap_eV": 0.95, "growth_for_these_energies": {"favours_the_defect": "most", "chemical_potentials_from_elements_at_0_K_eV": {"F": -2.61}, "in_equilibrium_with": ["solid SbF₃ from the Materials Project"]}, "opposite_growth": {"chemical_potentials_from_elements_at_0_K_eV": {"F": -2.36}, "in_equilibrium_with": ["solid Sb₁₁F₄₃ from the Materials Project"], "adds_to_formation_energy_eV": 0.25}}, "ground_state": {"method": "r²SCAN+rVV10", "program": "our DFT code", "energy_above_hull_meV_per_atom": 0, "magnetic_order": "none"}, "notes_on_the_results": {"notes": ["From another starting structure this defect rearranged the whole cell, so a lower form exists, its energies are upper limits, and its levels may be wrong.", "Charges from +3 to −1 were calculated, in a supercell of 108 atoms whose images lie 10.7 Å apart. There, at one mean-value k-point, away from Γ, VASP relaxed 16 defect structures with PBEsol, and then, with r²SCAN+rVV10, the best at each charge that the defect held. A relaxation stops, often at its first step in the second functional, once it is predicted to gain under 4 meV more in the first or 8 meV in the second, and that gain is counted. One that runs out of steps may have up to 50 meV left. The size correction (after Kumagai and Oba) uses a static permittivity of 5 to 45 by axis. Of three sites it is on the one that is lowest at a charge of +1, by 0.10 and 1.38 eV in PBEsol. Its other charges were started only there, and on another site its levels may differ. Of the nine sites that F has, only three were calculated.", "Aligned by the mean electrostatic potential, HSE06's valence-band top lies 0.54 eV below r²SCAN+rVV10's, and its conduction-band bottom 0.46 eV above r²SCAN+rVV10's, whose gap is 4.35 eV with the supercell's settings. These values leave out spin–orbit coupling, which hardly changes the ground state's gap. Unless it is said below, a deep level stays put while those edges move, so its depth changes by that edge's shift.", "At a charge of +1, its 2 nearest Sb (at first 2.16 Å away) move about 0.35 Å outwards. At a charge of −1, its 2 nearest Sb (at first 2.16 Å away) move about 0.2 Å outwards.", "The following capture's numbers are only for information, and aren't settled, since the energy of one of its two charges isn't. At a charge of 0 the defect can capture a hole from the valence-band top, which frees 3.07 eV. The atoms then move, by 3.3 amu^½ Å in mass-weighted distance, and give 1.74 eV to phonons, so the emission peaks at 1.32 eV. Of that relaxation, 0.51 eV is the correction for the cell's size, mostly for the ions' polarisation beyond it. The motion and its forces are only those within the cell. By the forces that set off that motion, the phonons' mean energy is 53 meV, and so the Huang–Rhys factor is 33. That makes the band 0.71 eV wide at half its height in the cold, and 0.81 eV at 300 K. The two states' parabolas cross 0.25 eV up, which is the classical barrier to capture without light. Any error in HSE06's gap passes into these energies. This capture is at the level (+1/0), 3.07 eV above the valence-band top and 2.28 eV below the conduction-band bottom. That isn't among the levels above, since the state at a charge of 0 misses being stable by 0.04 eV where it comes nearest. In that state the electron traps itself. 35% of its orbital is on one Sb, with 53% in all on six F nearby. The Sb's 6 bonds to F, of 1.88 to 1.92 Å, lengthen by between 0.07 and 0.21 Å. Two other bonds of 2.42 Å, each between one F and one Sb, shorten by 0.26 Å.", "At a charge of −1, but for the move of the conduction-band bottom to HSE06's, electrons are bound hardly more deeply than in the perfect crystal, if at all, and may lie on the host. So that charge isn't counted. Whether a charge more negative than +1 is stable isn't known, since that turns on an energy that this method can't give.", "These numbers aren't settled, and are only for information. With the Fermi level at the valence-band top, the formation energy came out at 1.34 eV at a charge of 0 and 4.33 eV at −1. Counted from the valence-band top, the runs put the level (+1/−1) at 3.03 eV.", "F₂ is taken as no richer than at 1000 K and 1 bar, and all else is at 0 K. With the Fermi level less than 1.73 eV above the valence-band top its energy is below zero, so it would form until it had pushed the Fermi level back.", "HSE06 often makes so wide a gap too narrow, by a few tenths of an eV or, in the widest, by over 2 eV, so levels may lie further from one edge or both than is given, and one just inside the true gap may be missed. The edges' error also passes into the formation energies of charged states, and of those with a shallow or localised carrier."]}, "run_times": {"this_property": ["Our DFT code, r²SCAN single point, 2 runs (36 atoms): 13 s (20 k-points) and 61 s (72 k-points) on 4 vCPUs.", "Our DFT code, r²SCAN single point with band energies (36 atoms, 20 k-points, bands at 75 k-points): 3 s on one H100 GPU.", "Our DFT code, r²SCAN single point with band energies, 2 runs (36 atoms): 31 s (20 k-points, bands at 10 k-points) and 81 s (48 k-points, bands at 4 k-points) on 4 vCPUs.", "Our DFT code, HSE06 single point (36 atoms, 12 k-points): 99 s on 16 vCPUs (AMD EPYC).", "Our DFT code, r²SCAN DFPT Γ-point phonons, permittivity and Born charges with their ground state (36 atoms, 20 k-points, further k-points of its own for the field's response): 93 s on 16 vCPUs (AMD EPYC).", "pydefect, finite-size charge corrections, 22 runs: 2 to 4 s each on 4 vCPUs (Intel Xeon), summing to 55 s.", "Its runs, timed or not, include those on the perfect crystal, and any on an element, but not those behind its hull of competing phases."]}}